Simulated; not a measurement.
{"formula": "Li2PuMo2O10", "space_group": "P-1", "property": "relaxed structure and formation energy", "method": {"name": "r²SCAN", "program": "dft", "known_error": "On compounds of Pa to Cm in our tests, with or without rVV10, it missed over 50 measured formation enthalpies by 0.07 to 0.08 eV per atom and 147 volumes by 2.2% on average."}, "notes": ["A learned potential took the relaxation's first steps, and DFT finished it. No distortion of lower symmetry was looked for, except any that an order of spins or orbitals brings, so the crystal may be unstable against one.", "The values with spin–orbit coupling rest on a further run, with no atom moved and the spins started along c. All the others leave it out. With Pa to Cm we haven't tested the coupling's effect on the formation energy against measurement, and it can differ much between functionals and between programs.", "The hull is built from a list of measured and predicted phases of these elements, in the same method. Most of those were relaxed by a learned potential and then loosely by DFT, which in a few left the potential's cell as it was.", "In our tests the cohesive energies of 22 transition metals missed by 0.4 eV per atom on average, and a compound carries its elements' errors in proportion.", "In our tests the cohesive energies of Th to Cm missed by up to 1 eV per atom.", "The density takes Pu's mass number as 244.", "A label such as O1 counts that element's sites, in the structure's order.", "The formation energy is relative to bcc Li, distorted δ-Pu (not its usual form, antiferromagnetic in r²SCAN, unlike the real metal), bcc Mo and O₂ molecules.", "Our list of phases has no other structure of this formula, so none was compared.", "A partly filled 5f shell has several states in r²SCAN, and a calculation can end in one that is up to 0.1 eV per atom above the lowest, with another gap and another ranking of the magnetic orders.", "The moments on plutonium are the spins alone, without the orbital moment, which opposes the spin and is usually as large or larger. The real moments on plutonium, and their order, may be quite different, or they may vanish.", "Plutonium has no stable isotope, so this crystal is radioactive.", "With spin–orbit coupling a gap in r²SCAN is usually too narrow, so it needn't be nearer the real one than the gap without.", "r²SCAN can choose the wrong magnetic order, or give one to a crystal that really has none."], "caution": "Some of these results are doubtful; see the notes after them.", "structure": {"cell": {"a": 5.355, "b": 5.733, "c": 8.299, "alpha": 107.63, "beta": 100.63, "gamma": 104.58}, "sites": [["Li", "2i", 0.476, 0.2165, 0.4339], ["Pu", "1a", 0, 0, 0], ["Mo", "2i", 0.0811, 0.3446, 0.6958], ["O", "2i", 0.0133, 0.6196, 0.8227], ["O", "2i", 0.2129, 0.2045, 0.8433], ["O", "2i", 0.2214, 0.8799, 0.4555], ["O", "2i", 0.3087, 0.4423, 0.5833], ["O", "2i", 0.3016, 0.0489, 0.1533]], "relaxed_in": "r²SCAN", "before_relaxation": {"source": "a guess, made by putting other elements into another crystal's structure, and relaxing or resizing it with learned potentials", "space_group": "P-1", "cell": {"a": 5.398, "b": 5.809, "c": 8.173, "alpha": 107.75, "beta": 100, "gamma": 105.38}, "sites": [["Li", "2i", 0.4748, 0.2152, 0.4342], ["Pu", "1a", 0, 0, 0], ["Mo", "2i", 0.0793, 0.3506, 0.697], ["O", "2i", 0.0293, 0.6306, 0.8291], ["O", "2i", 0.2128, 0.2124, 0.8434], ["O", "2i", 0.2274, 0.8715, 0.4478], ["O", "2i", 0.296, 0.4332, 0.5721], ["O", "2i", 0.3071, 0.0673, 0.1583]]}}, "values": {"formation_energy_eV_per_atom": -2.368, "energy_above_hull_meV_per_atom": 0, "cohesive_energy_eV_per_atom": 5.44, "band_gap_eV": 1.63, "gap_is_direct": true, "least_direct_gap_eV": 1.63, "density_g_per_cm3": 4.49, "volume_Å3_per_atom": 15.03, "magnetic_order": "ferromagnetic", "kind_of_order_is_decided_in_this_method": false, "net_moment_μB_per_formula_unit": 2.0, "formation_energy_with_spin_orbit_eV_per_atom": -2.39, "band_gap_with_spin_orbit_eV": 1.49, "dimensions_of_bonding": 3, "is_polar": false, "nearest_neighbours_Å": {"Mo–O": 1.75, "Pu–O": 1.76, "Li–O": 2.0}, "neighbours": {"Li": "5 O at 2.00 to 2.15 Å [LiO₅ trigonal bipyramid]", "Pu": "6 O (2 at 1.76, 2 at 2.26 and 2 at 2.27 Å, the nearest two 180° apart) [PuO₆ octahedron, uneven bonds, angles 86 to 94°]", "Mo": "4 O (2 at 1.75, 1 at 1.77 and 1 at 1.79 Å) [MoO₄ tetrahedron]", "O1 and O2": "1 Mo at 1.77 to 1.79 Å and 1 Pu at 2.26 to 2.27 Å", "O3 and O4": "1 Mo at 1.75 Å and 2 Li at 2.00 to 2.14 Å", "O5": "1 Pu at 1.76 Å and 1 Li at 2.15 Å"}, "shortest_distances_of_other_pairs_Å": {"Li–Li": 3.03, "Li–Mo": 3.32, "Li–Pu": 3.65, "Pu–Mo": 3.67}, "lowest_mixture_of_other_formulas": [{"formula": "PuMoO6", "space_group": "P2_1/c", "share_of_atoms": 0.533, "formation_energy_eV_per_atom": -2.4, "structure_is_by_analogy": true}, {"formula": "Li2MoO4", "space_group": "R-3", "share_of_atoms": 0.467, "formation_energy_eV_per_atom": -2.323, "structure_is_from": "the Materials Project"}], "energy_above_that_mixture_meV_per_atom": -4}, "notes_on_the_results": {"notes": ["The lowest orders that were compared lie within 1 meV per magnetic atom of each other, so in this method the crystal would order only below about 10 K, if at all, unless other pairs of spins couple more strongly.", "Through its 5 O, Li shares edges with 2 Li, and corners with 1 Pu and 4 Mo. Through its 6 O, Pu shares corners with 2 Li and 4 Mo. Through its 4 O, Mo shares corners with 4 Li and 2 Pu.", "The relaxed crystal is itself among the listed phases, one built by analogy with a form of Li₂UMo₂O₁₀.", "The magnetic order is undecided, since the lowest states are too close to rank with confidence.", "The gap depends on the order: in r²SCAN and on the same k-points, another state, with opposed spins and no net moment, has a gap that is 0.06 eV wider.", "The band gap is direct, at the zone-boundary point k = (0.5, 0, −0.5). Both edges of the gap belong to the majority spin. The valence bands are as high at a point near k = (0.39, 0.11, −0.7), to within 0.01 eV. r²SCAN puts the filled 5f levels of plutonium too high and the empty ones too low, so the real gap may be much wider than r²SCAN's, as it was by 1.5 to 2 eV in our tests of three dioxides. Here k is in the reciprocal axes of the conventional cell."]}, "run_times": {"relaxation_and_ground_state": ["The learned potential PET-OMat, first guess at the structure, which DFT may not use (15 atoms): 16 s on 4 vCPUs (Intel Xeon).", "r²SCAN single point, 26 runs (spin-polarised): from 10 s (15 atoms, 60 k-points, light settings) to 91 s (30 atoms, 96 k-points) on 16 vCPUs, summing to 17 min.", "r²SCAN single point (15 atoms, 60 k-points, light settings): 30 s on 4 vCPUs (Intel Xeon).", "r²SCAN relaxation (15 atoms, 60 k-points, spin-polarised, 12 steps): 2.1 min on 16 vCPUs (AMD EPYC).", "r²SCAN single point with band energies, 3 runs (15 atoms, spin-polarised): from 26 s (36 k-points, bands at 18 k-points) to 2.6 min (192 k-points, bands at 67 k-points) on 16 vCPUs, summing to 4.0 min.", "r²SCAN+SOC single point with band energies, 2 runs (15 atoms, 36 k-points): 2.7 min (bands at 18 k-points) and 8.1 min (with a search for the band edges over many further k-points) on 16 vCPUs (AMD EPYC).", "Together these used 9.1 vCPU-hours."]}}